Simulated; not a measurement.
{"formula": "ScMn11B", "space_group": "P1", "property": "magnetic ground state among collinear orders", "method": {"name": "r²SCAN", "program": "dft", "known_error": "On metals of V to Ni other than oxides and halides in our tests, it told rightly whether a magnet has a net moment or is an antiferromagnet in 82 of 96, made strong magnets' net moments 14% too large on average, and gave moments to 13 of 22 that have no magnetic order. Its competing phases and elements may have used any of our builds. Put on one zero, their energies agreed within 0.13 meV per atom in nine of ten, but about one magnetic run in fifty ended in another state."}, "notes": ["The moments are spins alone, and a site's is that within a sphere whose radius is about 0.4 of its atom's shortest bond.", "A label such as Mn3 counts that element's sites, in the structure's order.", "Plain r²SCAN's moments in the antiferromagnetic metals that we tested were about right where the measured ones are large, but 1 to 2 μB too high where those are about 2 μB or less. Plain r²SCAN also gives moments, small or large, to many metals that have no magnetic order.", "r²SCAN's large moments on Mn made several metals' volumes over 5% too large in our tests."], "caution": "Some of these results are doubtful; see the notes after them.", "values": {"magnetic_order": "antiferromagnetic", "kind_of_order_is_decided_in_this_method": true, "net_moment_μB_per_formula_unit": 0.0, "site_moments_μB": {"Sc": [0.11, -0.11], "Mn3": [3.06, -3.06], "Mn7": [3.08, -3.08], "Mn4": [3.03, -3.03], "Mn9": [3.1, -3.1], "Mn8": [3.31, -3.31], "Mn11": [3.31, -3.31], "Mn5": [3.34, -3.34], "Mn10": [3.55, -3.55], "Mn6": [3.53, -3.53], "Mn1": [3.56, -3.56], "Mn2": [3.57, -3.57], "B": [0.04, -0.04]}, "list_of_orders": [{"order": "the ground state's order (spins opposed in half of the Mn–Mn pairs at 2.42 Å, all at 2.53 Å, 3/5 at 2.55 Å and 11/12 at 2.59 Å)", "energy_meV_per_magnetic_atom": -306}, {"order": "spins opposed in none of the Mn–Mn pairs at 2.42 Å, all at 2.53 Å, 3/5 at 2.55 Å and 2/3 at 2.59 Å", "energy_meV_per_magnetic_atom": -283}, {"order": "spins opposed in all of the Mn–Mn pairs at 2.42 Å, none at 2.53 Å, 3/5 at 2.55 Å and 2/3 at 2.59 Å", "energy_meV_per_magnetic_atom": -278}, {"order": "spins opposed in all of the Mn–Mn pairs at 2.42 Å, all at 2.53 Å, 2/5 at 2.55 Å and 2/3 at 2.59 Å", "energy_meV_per_magnetic_atom": -268}, {"order": "parallel spins on Mn with Sc opposed", "energy_meV_per_magnetic_atom": 0}]}, "structure": {"cell": {"a": 4.837, "b": 6.442, "c": 6.624, "alpha": 84.06, "beta": 68.61, "gamma": 71.34}, "sites": [["Sc", "1a", 0, 0, 0], ["Mn", "1a", 0.0017, 0.6556, 0.3664], ["Mn", "1a", 0.0097, 0.3741, 0.6641], ["Mn", "1a", 0.0096, 0.4982, 0.0267], ["Mn", "1a", 0.0144, 0, 0.5263], ["Mn", "1a", 0.3168, 0.2145, 0.2168], ["Mn", "1a", 0.3528, 0.6355, 0.6549], ["Mn", "1a", 0.4922, 0.0036, 0.5284], ["Mn", "1a", 0.499, 0.7731, 0.2168], ["Mn", "1a", 0.5341, 0.2373, 0.7948], ["Mn", "1a", 0.6618, 0.3463, 0.3603], ["Mn", "1a", 0.6946, 0.7756, 0.8073], ["B", "1a", 0.5259, 0.4832, 0.0249]], "relaxed_in": "r²SCAN", "starting_structure": "a calculated one from the Alexandria database"}, "ground_state": {"method": "r²SCAN", "program": "dft", "energy_above_hull_meV_per_atom": 128}, "notes_on_the_results": {"notes": ["By their coarse meshes of k-points, the list's energies can be several meV off.", "The crystal's relaxation began in space group C2/m with 13 atoms in the primitive cell, and didn't keep that symmetry.", "Spins are opposed in all of the Mn4–Mn7 pairs at 2.32 Å and in all of the Mn4–Mn9 pairs at 2.48 Å.", "This is the lowest state found from 101 collinear starts. The list's distances and energies, per Mn, are from rougher runs with fewer k-points, on one structure from earlier in the search, far from the final one. With the two compared states relaxed and with the full k-points, this state lies 85 meV per Mn below the state that parallel spins led to. Some spins of a parallel start turned over by themselves, so there is no relaxed parallel state to compare with. The list leaves out further states, from −245 up.", "By our own fit to the orders' energies, the couplings compete. So a non-collinear order, which this search leaves out, may be lower."]}}